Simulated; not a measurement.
{"title": "The resistivity that dilute Zr adds to Cu", "method": "Plane-wave PAW DFT in our DFT code, at 570 eV with a Fermi–Dirac smearing of 0.1 eV. In a small cell of 64 sites, r²SCAN relaxed each defect from one or more shaken starts with no symmetry, and the lowest end was searched for lower electronic and magnetic states in each functional but LAK, which is run without spin, and only where r²SCAN finds no moment. A moment that gains under 0.01 eV is dropped. That form, and up to two within 0.2 eV of it, were then relaxed with their symmetry held in a large cell of 216 sites at the crystal's own lattice, which chose between them. The resistivity is that of a lone defect in the infinite metal, to all orders in the large cell's self-consistent potential (on 4×4×4 k-points), and is averaged over its equivalent sites and orientations. One at.% is one defect for each 100 of the crystal's atoms. PBEsol, RPBE and LAK take the same structure, scaled to their own volume of the crystal. It's the cold, dilute limit, with no phonons, clusters or Kondo effect, and with no spin–orbit coupling unless that is named.", "our tests": "In our r²SCAN tests on about ten symmetric defects in six good metals, a denser mesh or a smearing of 0.04 eV changed the resistivity by at most 2%, and a cell of half the size by at most 4% (or 5% for one very weak scatterer). On 28 impurities' places, about twice as many fresh starts of the same kinds found nothing lower by more than about 0.01 eV, but other kinds of start often did. The functionals' spread is no bound on the error. Where H, B, C, N, O, F, P, S, Cl or Ar stands for a host atom, it was also searched from farther off that site. That found a lower form or pair at about one site in five, as their records say. Other guests had that search only in a few roomy hosts. About 600 of the searched sites also had a wider search in VASP, which led to a still lower form or pair at about 4% of them, so some of the rest probably have one too.", "lab check": "This method passed its lab check on elemental metals. The main method differed from the measured residual resistivities of 67 solutes and vacancies, in 12 elemental metals, by 30% on average, where our limit for passing is 35%. The 6 vacancies were off by a factor of 1.6 on average (5 too high), and the 12 solutes in cobalt by a factor of 1.6 on average (11 too low). The worst was a magnetic solute, too low by a factor of 4.9 in r²SCAN, but within a quarter in three other functionals. The main method differed from 6 less certain values, among them Ru's only two, by a factor of 2.3 on average. We found no measurement for Rh, Ir or a compound.", "host": {"formula": "Cu", "structure": "fcc", "space group": "Fm-3m (225)", "a, b and c in r²SCAN, Å": [3.576, 3.576, 3.576]}, "defects": [{"defect": "Zr on the Cu site", "the added resistivity in the dilute limit, in µΩ·cm per at.%, as a mean over directions": {"r²SCAN": 12.4, "PBEsol": 12.5, "RPBE": 12.2, "LAK": 12.3}, "the methods' range, as % of their mean": 2, "that resistivity from the small cell, in r²SCAN": {"relaxed": 12.9, "with the host's atoms left on their sites": 13.0}, "the relaxed defect, in r²SCAN": {"nearest atoms' distances from it, Å (and those of their sites in the perfect crystal)": ["12 Cu at 2.63 (2.53)"], "largest move of a host atom, Å": 0.11, "swelling of the crystal at a fixed number of sites, Å³, from the stress": 12.3, "Bader charge, e": 1.51}, "search": {"starts": 1}}], "series": ["The resistivity of Zr in place of an atom in conductors for wiring", "The resistivity of foreign atoms on the Cu site of Cu"], "structures, in r²SCAN": {"crystal": {"primitive vectors, Å": [[0.0, 1.7879, 1.7879], [1.7879, 0.0, 1.7879], [1.7879, 1.7879, 0.0]], "atoms, Å": ["Cu 0 0 0"], "supercell, in primitive vectors": [[6, 0, 0], [0, 6, 0], [0, 0, 6]]}, "Zr on the Cu site": {"place in the crystal, Å": [0.0, 0.0, 0.0], "nearest atoms, from there": ["Zr 0 0 0", "Cu 1.862 1.862 0", "Cu -1.862 -1.862 0", "Cu 1.862 0 1.862", "Cu 0 -1.862 1.862", "Cu -1.862 0 -1.862", "Cu 0 1.862 -1.862", "Cu 0 1.862 1.862", "Cu -1.862 0 1.862", "Cu -1.862 1.862 0", "Cu 0 -1.862 -1.862", "Cu 1.862 0 -1.862", "Cu 1.862 -1.862 0", "Cu 0 0 3.559", "Cu 0 3.559 0", "Cu -3.559 0 0", "Cu 3.559 0 0", "Cu 0 -3.559 0", "Cu 0 0 -3.559"]}}, "run_times": ["r²SCAN relaxation of the perfect crystal in our DFT code (1 atoms): 4 s on 8 vCPUs (AMD EPYC).", "r²SCAN relaxations from several starts, without symmetry, in our DFT code (64 atoms): 574 s on 16 vCPUs (AMD EPYC).", "r²SCAN search for lower electronic states in our DFT code (64 atoms): 277 s on 16 vCPUs (AMD EPYC).", "PBEsol stresses of the perfect crystal, for its volume, in our DFT code (1 atoms): 5 s on 8 vCPUs (AMD EPYC).", "PBEsol search for lower electronic states in our DFT code (64 atoms): 123 s on 16 vCPUs (AMD EPYC).", "RPBE stresses of the perfect crystal, for its volume, in our DFT code (1 atoms): 6 s on 8 vCPUs (AMD EPYC).", "RPBE search for lower electronic states in our DFT code (64 atoms): 130 s on 16 vCPUs (AMD EPYC).", "r²SCAN relaxation in our DFT code (216 atoms): 111 s on 16 vCPUs (AMD EPYC).", "r²SCAN residual resistivity in our DFT code, 3 runs (64 to 216 atoms): 27 to 358 s each on 16 vCPUs (AMD EPYC).", "PBEsol residual resistivity in our DFT code (216 atoms): 243 s on 16 vCPUs (AMD EPYC).", "RPBE residual resistivity in our DFT code (216 atoms): 255 s on 16 vCPUs (AMD EPYC).", "LAK stresses of the perfect crystal, for its volume, in our DFT code (1 atoms): 6 s on 8 vCPUs (AMD EPYC).", "LAK residual resistivity in our DFT code (216 atoms): 302 s on 16 vCPUs (AMD EPYC).", "r²SCAN single point on the perfect supercell in our DFT code, 2 runs (64 to 216 atoms): 12 to 35 s each on 16 vCPUs (AMD EPYC).", "PBEsol single point on the perfect supercell in our DFT code (216 atoms): 30 s on 16 vCPUs (AMD EPYC).", "RPBE single point on the perfect supercell in our DFT code (216 atoms): 32 s on 16 vCPUs (AMD EPYC).", "r²SCAN stresses of the perfect crystal, for its volume, in our DFT code (1 atoms): 7 s on 8 vCPUs (AMD EPYC)."]}